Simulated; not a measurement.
{"material": "amorphous BaO on SiGe₃", "family": "amorphous insulators on silicon, germanium and other cubic channels", "design": {"channel": "SiGe3", "host": "Ba", "guest": null, "share": 0.2, "nitrogen": 0}, "what": "one periodic stack of amorphous BaO and SiGe₃(001), with two interfaces", "formula": "Ba53Ge64O69Si24", "method": "A stack is periodic, with two abrupt interfaces on SiGe₃(001), and has no native oxide, interlayer, hydrogen or fixed charge. The insulator has just enough extra anions to take the electrons of the faces' cut bonds. The channel is an unstrained, ordered cell of eight atoms, and not a random alloy. The insulator was melted and quenched between the faces by the learned potential PET-MAD, with every mass set to 25 u, under restraints that keep the channel whole, its back bonds free of anions, the anions apart and the film unpolarised. Then r²SCAN relaxed it for up to about eight steps at one k-point, with the channel's inner planes held, and lined up the two sides by the potentials at their atoms. The insulator's edges are medians over 6 cells of the glass alone, which PET-MAD quenched and r²SCAN relaxed. They are from PBE0 with 1/ε∞ of exact exchange, in one snapshot of PET-MAD's zero-point and 300 K vibrations. The channel's edges are HSE06's at r²SCAN's lattice, with the valence edge raised as spin–orbit coupling raises r²SCAN's. The code is our DFT code, but for the channel's lattice and spin–orbit shift and the glass's ε∞, which are VASP's.", "check_against_measurements": {"summary": "This method failed its check, against internal photoemission from one group on 12 channels and photoemission from seven groups on silicon. Between channels, a change in the insulator's conduction edge over the channel's valence edge was 0.68 eV off (root mean square), where 0.5 was allowed and predicting no change gives 0.70. A change of insulator was 0.69 eV off for electrons, against 0.64, and 0.87 for holes, against 0.92. Without silica, both were about twice as far off as predicting no change. Against internal photoemission, the conduction edges of insulators other than silica lay 0.5 eV too low on silicon, on average, and 0.5 eV too high on germanium. Barriers for holes were 0.7 eV too high on average, and Al₂O₃'s and HfO₂'s on silicon 0.9 to 2.3 eV too high. Nine of the alloy channels weren't compared, SiGe among them. The channel's gap, which the barrier for electrons subtracts, is unchecked, as are the density, the permittivity and the bonds.", "properties": {}}, "caveats": ["The potential feels no long-range field, and it sets where the ions near the interface end up, and so the interface's dipole. Melting eight pairs again in r²SCAN moved their mean barriers by up to 0.7 eV, and the standard errors leave that out.", "A stack has a gap if r²SCAN gives it over 0.3 eV at its one k-point. The others are averaged in, and the mean is unsound if they are the majority.", "By our own rule, a cell is partly crystallised if its cations' strongest Bragg peak is over half a perfect crystal's. Glassy ones have 0.15 to 0.4 of it, and some lie between.", "The hybrid's gaps of these glasses can miss those of real films by about 2 eV either way. Silica's is 9.9 eV against a measured 8.9 (Afanas'ev and Stesmans, 2000)."], "this_stack": {"electron_barrier_ev": 0.702, "hole_barrier_ev": 2.177, "r2scan_gap_at_one_k_point_ev": 0.862}, "mean_of_all_stacks": {"electron_barrier_ev": 1.298, "hole_barrier_ev": 1.581, "percent_with_a_gap": 100.0}, "partly_crystallised": false, "strongest_bragg_peak_of_the_cations": 0.299, "mean_atom_of_the_channel_faces": {"bonds_to_insulator_anions": 2.062, "bonds_to_insulator_cations": 0.0, "bonds_along_the_face": 0.0, "share_with_under_four_bonds": 0.0}, "largest_force_left_ev_angstrom": 0.632, "quench_ps": 14.1, "structure_from_learned_potential": {"lattice_angstrom": [[11.229, 0.0, 0.0], [0.0, 11.229, 0.0], [0.0, 0.0, 39.506]], "sites_fractional": [["Ge", 0.9854, 0.9891, 0.3566], ["Ge", 0.2748, 0.2654, 0.3526], ["Ge", 0.987, 0.4731, 0.3558], ["Ge", 0.2637, 0.7734, 0.3576], ["Ge", 0.4932, 0.9782, 0.358], ["Ge", 0.7515, 0.2723, 0.3525], ["Ge", 0.4882, 0.4894, 0.3534], ["Ge", 0.7797, 0.7584, 0.3553], ["Ge", 0.3844, 0.1196, 0.3197], ["Ge", 0.3666, 0.6269, 0.3207], ["Ge", 0.8664, 0.1218, 0.3206], ["Ge", 0.8845, 0.6198, 0.3191], ["Si", 0.1283, 0.3727, 0.3194], ["Si", 0.1302, 0.8847, 0.3208], ["Si", 0.6251, 0.3853, 0.3163], ["Si", 0.6307, 0.8698, 0.3216], ["Si", 0.2516, 0.0023, 0.285], ["Si", 0.2466, 0.5002, 0.285], ["Si", 0.7455, 0.9965, 0.2853], ["Si", 0.7526, 0.5045, 0.2838], ["Ge", 0.9995, 0.2473, 0.2855], ["Ge", 0.0076, 0.7544, 0.2853], ["Ge", 0.504, 0.251, 0.284], ["Ge", 0.5013, 0.7494, 0.2859], ["Ge", 0.1264, 0.1236, 0.2487], ["Ge", 0.3736, 0.3764, 0.2487], ["Ge", 0.1264, 0.6236, 0.2487], ["Ge", 0.3736, 0.8764, 0.2487], ["Ge", 0.6264, 0.1236, 0.2487], ["Ge", 0.8736, 0.3764, 0.2487], ["Ge", 0.6264, 0.6236, 0.2487], ["Ge", 0.8736, 0.8764, 0.2487], ["Ge", 0.0014, 0.9986, 0.2124], ["Ge", 0.2486, 0.2514, 0.2124], ["Ge", 0.0014, 0.4986, 0.2124], ["Ge", 0.2486, 0.7514, 0.2124], ["Ge", 0.5014, 0.9986, 0.2124], ["Ge", 0.7486, 0.2514, 0.2124], ["Ge", 0.5014, 0.4986, 0.2124], ["Ge", 0.7486, 0.7514, 0.2124], ["Ge", 0.3736, 0.1236, 0.1769], ["Ge", 0.3736, 0.6236, 0.1769], ["Ge", 0.8736, 0.1236, 0.1769], ["Ge", 0.8736, 0.6236, 0.1769], ["Si", 0.1264, 0.3764, 0.1769], ["Si", 0.1264, 0.8764, 0.1769], ["Si", 0.6264, 0.3764, 0.1769], ["Si", 0.6264, 0.8764, 0.1769], ["Si", 0.2486, 0.9986, 0.1421], ["Si", 0.2486, 0.4986, 0.1421], ["Si", 0.7486, 0.9986, 0.1421], ["Si", 0.7486, 0.4986, 0.1421], ["Ge", 0.0014, 0.2514, 0.1421], ["Ge", 0.0014, 0.7514, 0.1421], ["Ge", 0.5014, 0.2514, 0.1421], ["Ge", 0.5014, 0.7514, 0.1421], ["Ge", 0.1264, 0.1236, 0.1066], ["Ge", 0.3736, 0.3764, 0.1066], ["Ge", 0.1264, 0.6236, 0.1066], ["Ge", 0.3736, 0.8764, 0.1066], ["Ge", 0.6264, 0.1236, 0.1066], ["Ge", 0.8736, 0.3764, 0.1066], ["Ge", 0.6264, 0.6236, 0.1066], ["Ge", 0.8736, 0.8764, 0.1066], ["Ge", 0.0027, 0.9998, 0.0699], ["Ge", 0.2534, 0.2459, 0.0701], ["Ge", 0.003, 0.4983, 0.0679], ["Ge", 0.2419, 0.7575, 0.0696], ["Ge", 0.4982, 0.001, 0.0684], ["Ge", 0.7492, 0.2541, 0.0696], ["Ge", 0.4973, 0.5061, 0.0705], ["Ge", 0.7544, 0.7477, 0.0705], ["Ge", 0.3698, 0.1237, 0.0299], ["Ge", 0.3689, 0.6313, 0.0339], ["Ge", 0.8748, 0.1277, 0.034], ["Ge", 0.879, 0.6293, 0.0313], ["Si", 0.1375, 0.3716, 0.0344], ["Si", 0.1437, 0.9011, 0.0338], ["Si", 0.6324, 0.3922, 0.0368], ["Si", 0.6377, 0.8809, 0.0368], ["Si", 0.2486, 0.0879, 0.979], ["Si", 0.2761, 0.4755, 0.0001], ["Si", 0.771, 0.9841, 0.0005], ["Si", 0.726, 0.526, 0.9984], ["Ge", 0.0221, 0.2356, 0.9987], ["Ge", 0.9962, 0.7926, 0.0011], ["Ge", 0.4953, 0.2823, 0.0026], ["Ge", 0.5269, 0.7466, 0.0017], ["O", 0.178, 0.4784, 0.4758], ["O", 0.8698, 0.3691, 0.368], ["Ba", 0.3693, 0.2588, 0.6641], ["O", 0.8667, 0.2691, 0.4576], ["O", 0.4738, 0.0683, 0.632], ["Ba", 0.5244, 0.2045, 0.5836], ["Ba", 0.6046, 0.2817, 0.8332], ["Ba", 0.2805, 0.7355, 0.9496], ["O", 0.9708, 0.2399, 0.5437], ["O", 0.2355, 0.1606, 0.4664], ["Ba", 0.5413, 0.5549, 0.6841], ["O", 0.6809, 0.2472, 0.3915], ["O", 0.7054, 0.9256, 0.6866], ["O", 0.4538, 0.7138, 0.4708], ["Ba", 0.1274, 0.0809, 0.5205], ["Ba", 0.4587, 0.8083, 0.8708], ["Ba", 0.1232, 0.0326, 0.6951], ["Ba", 0.612, 0.5656, 0.5048], ["O", 0.8687, 0.8847, 0.9867], ["O", 0.2441, 0.1994, 0.3914], ["O", 0.7184, 0.9315, 0.4731], ["O", 0.6304, 0.6297, 0.9854], ["O", 0.2116, 0.5174, 0.9659], ["O", 0.8071, 0.3714, 0.8181], ["O", 0.041, 0.5978, 0.5488], ["O", 0.5385, 0.5449, 0.3918], ["Ba", 0.4933, 0.0485, 0.9411], ["O", 0.8495, 0.2747, 0.6329], ["Ba", 0.2104, 0.9772, 0.4291], ["O", 0.3429, 0.0828, 0.7098], ["Ba", 0.5922, 0.8031, 0.4282], ["O", 0.5437, 0.4015, 0.6298], ["Ba", 0.7398, 0.4609, 0.4229], ["Ba", 0.3548, 0.5492, 0.7623], ["Ba", 0.7668, 0.2441, 0.9385], ["O", 0.4009, 0.7149, 0.7243], ["Ba", 0.8025, 0.0797, 0.4267], ["O", 0.41, 0.7184, 0.8134], ["O", 0.5485, 0.0163, 0.3982], ["Ba", 0.6428, 0.8455, 0.6075], ["O", 0.3786, 0.6153, 0.8998], ["Ba", 0.2564, 0.673, 0.6679], ["O", 0.767, 0.4677, 0.9628], ["Ba", 0.3388, 0.3282, 0.505], ["Ba", 0.8332, 0.7402, 0.6866], ["Ba", 0.6247, 0.6455, 0.8067], ["O", 0.6186, 0.9596, 0.8936], ["Ba", 0.7621, 0.2232, 0.5158], ["O", 0.5969, 0.7392, 0.5519], ["O", 0.208, 0.8422, 0.8821], ["Ba", 0.0157, 0.3326, 0.6696], ["O", 0.0459, 0.9376, 0.5692], ["O", 0.0175, 0.0458, 0.3969], ["Ba", 0.475, 0.9174, 0.6809], ["Ba", 0.9633, 0.4579, 0.5038], ["O", 0.7078, 0.7028, 0.8683], ["O", 0.3565, 0.0658, 0.805], ["O", 0.0407, 0.7575, 0.9587], ["Ba", 0.3487, 0.565, 0.4325], ["O", 0.4583, 0.7256, 0.6376], ["O", 0.2699, 0.9649, 0.9586], ["O", 0.1204, 0.5236, 0.635], ["Ba", 0.1695, 0.3087, 0.9127], ["Ba", 0.5591, 0.9171, 0.5176], ["Ba", 0.8257, 0.5053, 0.8693], ["Ba", 0.4758, 0.572, 0.5881], ["Ba", 0.7384, 0.3875, 0.7536], ["O", 0.2046, 0.7359, 0.397], ["O", 0.0305, 0.5075, 0.397], ["O", 0.711, 0.031, 0.9661], ["O", 0.6601, 0.8707, 0.7939], ["O", 0.9879, 0.2944, 0.958], ["O", 0.5397, 0.4342, 0.7904], ["Ba", 0.1433, 0.4106, 0.5815], ["Ba", 0.7695, 0.9199, 0.8446], ["O", 0.1572, 0.1796, 0.6457], ["O", 0.3183, 0.5012, 0.5504], ["O", 0.7602, 0.6912, 0.395], ["O", 0.3893, 0.4102, 0.7132], ["O", 0.0977, 0.1406, 0.8766], ["Ba", 0.7939, 0.0243, 0.7533], ["Ba", 0.4239, 0.2184, 0.7553], ["O", 0.0472, 0.4933, 0.8892], ["O", 0.3824, 0.3762, 0.3689], ["O", 0.3982, 0.4061, 0.989], ["O", 0.0675, 0.8539, 0.4733], ["Ba", 0.4654, 0.2322, 0.4199], ["O", 0.5039, 0.3954, 0.4631], ["Ba", 0.2107, 0.6297, 0.8613], ["O", 0.3804, 0.8736, 0.3732], ["Ba", 0.7136, 0.8078, 0.9314], ["O", 0.9206, 0.0492, 0.8096], ["O", 0.1384, 0.8535, 0.6555], ["O", 0.7379, 0.5622, 0.7137], ["Ba", 0.9019, 0.1044, 0.5909], ["O", 0.6718, 0.3963, 0.5487], ["O", 0.6433, 0.1847, 0.7436], ["Ba", 0.7223, 0.1548, 0.6774], ["Ba", 0.2228, 0.6619, 0.5141], ["Ba", 0.759, 0.4544, 0.606], ["O", 0.5604, 0.2596, 0.9623], ["Ba", 0.4479, 0.8922, 0.7715], ["Ba", 0.5265, 0.4777, 0.9303], ["Ba", 0.2425, 0.0143, 0.6073], ["O", 0.8846, 0.8713, 0.3709], ["O", 0.3128, 0.1532, 0.5564], ["O", 0.5034, 0.8086, 0.9605], ["Ba", 0.8899, 0.8135, 0.5085], ["Ba", 0.0793, 0.9688, 0.9212], ["Ba", 0.084, 0.2985, 0.4315], ["Ba", 0.992, 0.5325, 0.9516], ["Ba", 0.1795, 0.995, 0.8322], ["O", 0.1038, 0.103, 0.9844], ["Ba", 0.9871, 0.2405, 0.8246], ["Ba", 0.0164, 0.7314, 0.6028], ["O", 0.6887, 0.0515, 0.5604], ["Ba", 0.9855, 0.7151, 0.4234], ["O", 0.2971, 0.1929, 0.9551], ["O", 0.9216, 0.1598, 0.7092], ["O", 0.6627, 0.3636, 0.8895], ["O", 0.8245, 0.6096, 0.4754], ["O", 0.8032, 0.698, 0.6264]]}, "structure_after_r2scan": {"lattice_angstrom": [[11.229, 0.0, 0.0], [0.0, 11.229, 0.0], [0.0, 0.0, 39.506]], "sites_fractional": [["Ge", 0.9799, 0.9857, 0.3568], ["Ge", 0.2687, 0.2608, 0.3523], ["Ge", 0.9883, 0.4682, 0.3554], ["Ge", 0.2579, 0.775, 0.3551], ["Ge", 0.4887, 0.9741, 0.3576], ["Ge", 0.755, 0.2707, 0.3522], ["Ge", 0.4841, 0.4854, 0.3547], ["Ge", 0.7716, 0.757, 0.3537], ["Ge", 0.3825, 0.1192, 0.3198], ["Ge", 0.3651, 0.6235, 0.3209], ["Ge", 0.8659, 0.12, 0.3203], ["Ge", 0.883, 0.6186, 0.3195], ["Si", 0.126, 0.3692, 0.3186], ["Si", 0.1265, 0.8869, 0.3199], ["Si", 0.6262, 0.3855, 0.3176], ["Si", 0.6264, 0.8697, 0.3207], ["Si", 0.251, 0.0025, 0.2843], ["Si", 0.2457, 0.4981, 0.2845], ["Si", 0.7445, 0.9959, 0.2847], ["Si", 0.7518, 0.5035, 0.2836], ["Ge", 0.9979, 0.2454, 0.2847], ["Ge", 0.0061, 0.7532, 0.285], ["Ge", 0.5046, 0.2516, 0.2843], ["Ge", 0.4987, 0.7475, 0.2853], ["Ge", 0.1264, 0.1236, 0.2487], ["Ge", 0.3736, 0.3764, 0.2487], ["Ge", 0.1264, 0.6236, 0.2487], ["Ge", 0.3736, 0.8764, 0.2487], ["Ge", 0.6264, 0.1236, 0.2487], ["Ge", 0.8736, 0.3764, 0.2487], ["Ge", 0.6264, 0.6236, 0.2487], ["Ge", 0.8736, 0.8764, 0.2487], ["Ge", 0.0014, 0.9986, 0.2124], ["Ge", 0.2486, 0.2514, 0.2124], ["Ge", 0.0014, 0.4986, 0.2124], ["Ge", 0.2486, 0.7514, 0.2124], ["Ge", 0.5014, 0.9986, 0.2124], ["Ge", 0.7486, 0.2514, 0.2124], ["Ge", 0.5014, 0.4986, 0.2124], ["Ge", 0.7486, 0.7514, 0.2124], ["Ge", 0.3736, 0.1236, 0.1769], ["Ge", 0.3736, 0.6236, 0.1769], ["Ge", 0.8736, 0.1236, 0.1769], ["Ge", 0.8736, 0.6236, 0.1769], ["Si", 0.1264, 0.3764, 0.1769], ["Si", 0.1264, 0.8764, 0.1769], ["Si", 0.6264, 0.3764, 0.1769], ["Si", 0.6264, 0.8764, 0.1769], ["Si", 0.2486, 0.9986, 0.1421], ["Si", 0.2486, 0.4986, 0.1421], ["Si", 0.7486, 0.9986, 0.1421], ["Si", 0.7486, 0.4986, 0.1421], ["Ge", 0.0014, 0.2514, 0.1421], ["Ge", 0.0014, 0.7514, 0.1421], ["Ge", 0.5014, 0.2514, 0.1421], ["Ge", 0.5014, 0.7514, 0.1421], ["Ge", 0.1264, 0.1236, 0.1066], ["Ge", 0.3736, 0.3764, 0.1066], ["Ge", 0.1264, 0.6236, 0.1066], ["Ge", 0.3736, 0.8764, 0.1066], ["Ge", 0.6264, 0.1236, 0.1066], ["Ge", 0.8736, 0.3764, 0.1066], ["Ge", 0.6264, 0.6236, 0.1066], ["Ge", 0.8736, 0.8764, 0.1066], ["Ge", 0.0039, 0.9978, 0.07], ["Ge", 0.2545, 0.2446, 0.0696], ["Ge", 0.0038, 0.4968, 0.0684], ["Ge", 0.2424, 0.7561, 0.0699], ["Ge", 0.4995, 0.0, 0.0682], ["Ge", 0.7507, 0.2522, 0.0697], ["Ge", 0.4984, 0.504, 0.0706], ["Ge", 0.7558, 0.7466, 0.0709], ["Ge", 0.3686, 0.1196, 0.0288], ["Ge", 0.3684, 0.6281, 0.0342], ["Ge", 0.8753, 0.124, 0.0335], ["Ge", 0.8791, 0.6259, 0.0317], ["Si", 0.1389, 0.3732, 0.034], ["Si", 0.1478, 0.9016, 0.0341], ["Si", 0.6332, 0.3889, 0.0367], ["Si", 0.6417, 0.88, 0.0367], ["Si", 0.2505, 0.0873, 0.9764], ["Si", 0.2794, 0.4745, 0.9985], ["Si", 0.7783, 0.9767, 0.9986], ["Si", 0.7259, 0.5244, 0.9986], ["Ge", 0.0232, 0.2353, 0.9992], ["Ge", 0.0022, 0.7851, 0.0036], ["Ge", 0.4975, 0.2786, 0.0027], ["Ge", 0.5267, 0.7434, 0.0042], ["O", 0.1669, 0.4603, 0.4709], ["O", 0.8732, 0.3647, 0.3698], ["Ba", 0.345, 0.2402, 0.6668], ["O", 0.8489, 0.2575, 0.4571], ["O", 0.488, 0.0682, 0.6379], ["Ba", 0.4882, 0.2054, 0.5846], ["Ba", 0.6085, 0.268, 0.8308], ["Ba", 0.2916, 0.7348, 0.9451], ["O", 0.9532, 0.2628, 0.5457], ["O", 0.2124, 0.1441, 0.4685], ["Ba", 0.5179, 0.5344, 0.6832], ["O", 0.6782, 0.236, 0.3894], ["O", 0.6874, 0.9095, 0.6911], ["O", 0.4088, 0.6838, 0.4658], ["Ba", 0.0971, 0.0923, 0.5229], ["Ba", 0.4265, 0.8608, 0.8605], ["Ba", 0.1009, 0.0241, 0.7002], ["Ba", 0.5778, 0.5667, 0.5032], ["O", 0.8797, 0.8796, 0.9863], ["O", 0.2375, 0.1976, 0.3914], ["O", 0.6951, 0.9009, 0.4684], ["O", 0.6256, 0.6252, 0.9867], ["O", 0.222, 0.5177, 0.9634], ["O", 0.8095, 0.3447, 0.8132], ["O", 0.0075, 0.6115, 0.5424], ["O", 0.5207, 0.5334, 0.3954], ["Ba", 0.4995, 0.0399, 0.9432], ["O", 0.8063, 0.2494, 0.6318], ["Ba", 0.1945, 0.9598, 0.431], ["O", 0.3208, 0.0559, 0.7135], ["Ba", 0.5613, 0.7755, 0.4245], ["O", 0.5034, 0.3917, 0.6309], ["Ba", 0.7245, 0.4425, 0.4251], ["Ba", 0.3389, 0.5241, 0.7625], ["Ba", 0.7697, 0.2425, 0.938], ["O", 0.3757, 0.6875, 0.7225], ["Ba", 0.7819, 0.0601, 0.4258], ["O", 0.3617, 0.6941, 0.8126], ["O", 0.5432, 0.008, 0.3981], ["Ba", 0.605, 0.8315, 0.6049], ["O", 0.4237, 0.633, 0.8943], ["Ba", 0.228, 0.6671, 0.6659], ["O", 0.768, 0.4704, 0.9626], ["Ba", 0.3228, 0.3206, 0.5032], ["Ba", 0.8124, 0.715, 0.6813], ["Ba", 0.5825, 0.6217, 0.8223], ["O", 0.6048, 0.9448, 0.8916], ["Ba", 0.7029, 0.2511, 0.5098], ["O", 0.5569, 0.7407, 0.5485], ["O", 0.1894, 0.8169, 0.885], ["Ba", 0.9678, 0.3271, 0.6692], ["O", 0.0163, 0.9477, 0.5723], ["O", 0.008, 0.0397, 0.3977], ["Ba", 0.4541, 0.898, 0.6811], ["Ba", 0.9544, 0.4444, 0.5018], ["O", 0.7559, 0.6929, 0.8708], ["O", 0.3265, 0.0125, 0.8121], ["O", 0.0531, 0.7441, 0.9625], ["Ba", 0.2917, 0.5535, 0.4224], ["O", 0.4343, 0.7162, 0.6367], ["O", 0.2654, 0.9629, 0.9563], ["O", 0.0783, 0.5274, 0.6335], ["Ba", 0.1452, 0.2697, 0.9105], ["Ba", 0.54, 0.9208, 0.513], ["Ba", 0.8454, 0.4868, 0.8641], ["Ba", 0.446, 0.5564, 0.5855], ["Ba", 0.7367, 0.3543, 0.7475], ["O", 0.1879, 0.7406, 0.3934], ["O", 0.0472, 0.5007, 0.3953], ["O", 0.7221, 0.0224, 0.9635], ["O", 0.6108, 0.8378, 0.8038], ["O", 0.9826, 0.296, 0.9594], ["O", 0.5102, 0.4219, 0.7975], ["Ba", 0.1191, 0.3984, 0.5806], ["Ba", 0.7631, 0.9004, 0.8431], ["O", 0.127, 0.1706, 0.6536], ["O", 0.2878, 0.491, 0.5472], ["O", 0.7437, 0.6881, 0.3925], ["O", 0.3859, 0.3735, 0.7169], ["O", 0.0493, 0.1058, 0.8755], ["Ba", 0.7705, 0.0098, 0.7493], ["Ba", 0.4018, 0.1912, 0.7597], ["O", 0.0572, 0.4633, 0.888], ["O", 0.3756, 0.3722, 0.3681], ["O", 0.3999, 0.4006, 0.989], ["O", 0.0542, 0.8182, 0.4691], ["Ba", 0.463, 0.2219, 0.4177], ["O", 0.535, 0.3395, 0.4686], ["Ba", 0.2358, 0.6077, 0.8625], ["O", 0.3777, 0.8668, 0.3722], ["Ba", 0.6948, 0.784, 0.928], ["O", 0.9206, 0.0074, 0.8024], ["O", 0.1193, 0.8558, 0.6579], ["O", 0.7365, 0.5165, 0.7002], ["Ba", 0.8506, 0.1095, 0.5829], ["O", 0.6141, 0.4069, 0.5526], ["O", 0.6148, 0.1614, 0.7522], ["Ba", 0.6745, 0.1415, 0.6737], ["Ba", 0.2085, 0.6566, 0.5077], ["Ba", 0.726, 0.4465, 0.6079], ["O", 0.5654, 0.2527, 0.9629], ["Ba", 0.4178, 0.8602, 0.7698], ["Ba", 0.5309, 0.4694, 0.929], ["Ba", 0.1881, 0.011, 0.6099], ["O", 0.8774, 0.8679, 0.37], ["O", 0.2684, 0.1712, 0.56], ["O", 0.4971, 0.8098, 0.9645], ["Ba", 0.8707, 0.7807, 0.5048], ["Ba", 0.0567, 0.9433, 0.9257], ["Ba", 0.0643, 0.2776, 0.4292], ["Ba", 0.998, 0.5289, 0.949], ["Ba", 0.1312, 0.9457, 0.8324], ["O", 0.1064, 0.1086, 0.9817], ["Ba", 0.9771, 0.2046, 0.8175], ["Ba", 0.9859, 0.7202, 0.5986], ["O", 0.6437, 0.0721, 0.5507], ["Ba", 0.9678, 0.7045, 0.4189], ["O", 0.3043, 0.1899, 0.9524], ["O", 0.874, 0.1923, 0.7181], ["O", 0.6699, 0.3603, 0.8879], ["O", 0.7949, 0.5856, 0.4746], ["O", 0.7687, 0.6867, 0.6214]]}, "definitions": "The barrier for holes is the channel's valence edge less the insulator's, and that for electrons is the insulator's conduction edge less the channel's. By our own rule, the glass's valence edge passes over one filled level for every 20 anions, which in oxides usually puts it 0.2 to 0.7 eV under the highest, and with nitrogen can put it further. Its conduction edge passes over up to as many empty levels that are spread over fewer than ten atoms.", "run_times": ["r²SCAN and HSE06 on the channel's crystal in our DFT code (8 atoms): 227 s on 16 vCPUs (AMD EPYC).", "melt, quench and vibrations of the glass with PET-MAD, 6 runs (88 atoms): 935 to 1,506 s each on 4 vCPUs (AMD EPYC).", "r²SCAN relaxation of the glass in our DFT code, 6 runs (88 atoms): 201 to 2,735 s each on 16 vCPUs (AMD EPYC, Intel Xeon).", "levels of the glass in our DFT code, once with HSE06 and twice with dielectric-dependent PBE0, 6 runs (88 atoms): 299 to 526 s each on 16 vCPUs (AMD EPYC, Intel Xeon).", "melt and quench of the insulator on the channel with PET-MAD, 10 runs (210 atoms): 761 to 1,339 s each on 16 vCPUs (AMD EPYC, Intel Xeon).", "r²SCAN relaxation of the stack in our DFT code, 10 runs (210 atoms): 324 to 861 s each on 16 vCPUs (AMD EPYC, Intel Xeon)."]}